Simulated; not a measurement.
{"film": "amorphous In–Ga–Zn oxide (In:Ga:Zn = 2:3:1)", "defect": "one added H", "method": "Plane-wave PAW DFT in VASP 6.6.1, with the potentials In_d, Ga_d_GW, Zn, O and H, at 450 eV, in a periodic amorphous cell of about 72 metal atoms, made self-consistent at the one k-point (¼, ¼, ¼). Each run begins with a rough one in PBEsol, which in a charged cell gives a BRMIX warning, as it starts from neutral atoms. Every run is a single point at a structure that r²SCAN relaxed in our DFT code, in a cell that a learned potential had quenched. A defect's structure is a minimum from a search about one site. It needn't be the lowest there, nor its charge the stable one. The cell has one defect for about 100 O, and a uniform background cancels any charge. Its O are matched to the perfect film's by the least movement, which also names any vacant site, and a distance from the defect is from the nearest of that site and its H. r²SCAN and LAK are meta-GGAs, and HSE06 is a screened hybrid. A shift is a core electron's binding energy, as XPS sees it, less its element's mean in the perfect cell. An initial-state shift has no hole, and is that of the depth of r²SCAN's 1s level, for the metals too. A shift with the hole comes from the cost in total energy of taking an electron from one atom's O 1s, In 3d, Ga 2p or Zn 2p shell and out of the cell, while the valence electrons relax, without spin, and the atoms and the other core electrons are held. That cost less the 1s level's depth is set against its mean over eight O, or two atoms of that metal, drawn at random from the perfect cell, and the difference is added to the initial-state shift. A defect's cell is aligned with the perfect one on the levels of the half of the atoms that lie furthest from the defect. The atoms described are any hydroxyl's O, the nearest metal to any H on metal and, where electrons are trapped, the nearby metal or pair of metals whose spheres gain most s electrons in r²SCAN. Beside an H, those must also match the metals that hold the electrons in our DFT code. If that leaves no O or no metal, the most changed one is added, which is that within 4 Å whose 1s level the defect moves most, up or down. In, Ga and Zn count as bonded to O within 2.65, 2.35 and 2.5 Å, and to H within 2.45, 2.2 and 2.25, and H to O within 1.3.", "film's_making": "The film is modelled by 8 cubic, periodic and stoichiometric cells of 174 atoms, with no surface and no hydrogen of their own. A learned potential cooled each from a melt, at 10 K/ps from 1,900 to 700 K, at no pressure. r²SCAN relaxed the cells to zero pressure, though a cube keeps a shear stress of about 1 GPa, and aged them: it put a vacancy (neutral, and +2) or a proton at each O, or a hydride beside each metal atom, relaxed, undid that and relaxed again, and kept any form that was over 0.04 eV lower with no O–O or metal–metal bond. A wider search can still find lower ones. A sputtered or ALD film isn't made so, and its structure may differ.", "known_errors": "An initial-state shift can have the wrong sign beside a defect: in our first 450 or so defects, r²SCAN's hole added 0.4 to 1.0 eV at a hydroxyl, and took 0.3 to 1.0 eV from a metal with trapped electrons, 0.2 ± 0.1 from a hydride's metal and 0.1 ± 0.2 from an O beside a vacancy. Beside a charged defect that was alone, with no free carriers, the shifts would be roughly 0.2 eV higher for each positive charge and lower for each negative one, which can be 100% of them, and that isn't added. The few drawn atoms leave the zero of the shifts with a hole unsure by about 0.04 eV, or 8% of a shift of 0.5 eV. In five defects' cells, a cutoff of 600 eV or four k-points moved r²SCAN's shifts by at most 0.01 eV, or 2% of their mean size. Between gases, such shifts were within about 5% of those of PySCF with all electrons, though each metal had only two or three gases. No larger cell was tried, and no second code has repeated a film.", "lab_check": "Against hydroxyls' measured O 1s shifts in eight crystalline hydroxides and oxyhydroxides, r²SCAN's were 14% (0.16 eV) off on average, mostly too small, which passes our bar of 25%. LAK's and HSE06's were 12% off. In amorphous InGaZnO₄, ZnGa₂O₄ and ZnAl₂O₄, seven separations of O 1s from a metal's line, less the same in that metal's own oxide, were 92% (0.23 eV) off in r²SCAN, which misses that bar, though the sources themselves scatter by 0.1 to 0.3 eV. The shifts of metal–metal bonds in GaSe and InSe had the right sign and were 33% too small, but are too few for a test. No shift at a vacancy or a hydride was checked.", "series": "XPS shifts: added H atoms in amorphous In–Ga–Zn oxide (In:Ga:Zn = 2:3:1)", "cell": {"name": "cell 6, site 72", "atoms_with_no_defect": "In24 Ga36 Zn12 O102", "side_Å": 13.13, "film's_density_g/cm³": 5.81}, "charge": "−1", "hydrogen_is": "a hydroxyl", "atoms_within_4_Å_of_the_defect_or_described_below,_by_their_numbers_in_this_cell,_xyz_in_Å": "H 174: 0.00 0.00 0.00; O 79: -0.43 0.89 -0.31; O 152: 0.30 -1.37 0.54; Ga 46: -2.07 0.87 0.58; Ga 32: 0.39 -1.99 -1.33; In 15: 1.10 2.51 0.06; In 16: 0.15 -0.76 2.67; O 154: -0.26 -0.86 -2.68; O 72: -1.74 0.15 2.24; O 130: 2.48 1.31 -0.83; O 141: 1.52 0.90 2.35; In 14: -0.39 1.17 -2.74; O 84: 2.26 -1.71 -1.02; Ga 26: 1.95 -2.29 0.89; O 150: -3.45 0.00 -0.29; O 125: -1.22 -3.00 -1.48; Zn 61: 3.54 -0.26 -0.58; O 132: 0.27 3.05 -1.90; O 167: -0.10 3.42 1.40; O 117: -2.64 2.55 0.86; O 74: -2.44 1.81 -2.31; O 138: 1.49 -2.33 2.74; O 108: 3.56 -1.17 1.17; Ga 56: -1.72 -2.07 -3.06; In 22: -3.54 -0.70 -4.41", "about_this_form": ["Its H is bonded as at charge +1, and metals nearby trap the two further electrons. Except in Ga-rich films with no In, such forms nearly always lie over their site's form at +1 in HSE06, even with the Fermi level at the conduction edge.", "The film doesn't go back once this defect is undone, so its changes include a lasting rearrangement."], "atoms": [{"line": "O 1s of atom 79", "is": "a hydroxyl's O", "neighbours_(and_how_many_O_each_metal_has)": "Ga at 1.87 Å (4 O), In at 2.26 Å (5 O), In at 2.45 Å (5 O); H at 1.032 Å", "from_the_defect_Å": 1.03, "in_the_perfect_film": "Ga at 1.83 Å (4 O), Ga at 2.06 Å (5 O), In at 2.27 Å (5 O), In at 2.30 Å (6 O)", "moved_from_there_Å": 0.42, "initial-state_shift_in_r²SCAN_eV": 0.89, "of_which_the_change_from_the_perfect_film_eV": 1.03, "shift_with_the_hole_eV": {"r²SCAN": 1.36, "LAK": 1.44, "HSE06": 1.36}}, {"line": "Ga 2p of atom 56", "is": "a metal with a share of the trapped electrons", "neighbours": "O at 1.90, 1.94 and 1.96 Å; nearest metal In at 2.65 Å", "from_the_defect_Å": 4.07, "in_the_perfect_film": "O at 1.80, 1.84, 1.84 and 1.90 Å; nearest metal Ga at 2.71 Å", "moved_from_there_Å": 0.85, "s_electrons_gained_in_r²SCAN": 0.1, "initial-state_shift_in_r²SCAN_eV": 0.12, "of_which_the_change_from_the_perfect_film_eV": 0.44, "shift_with_the_hole_eV": {"r²SCAN": -0.34, "LAK": -0.38, "HSE06": -0.36}}, {"line": "In 3d of atom 22", "is": "a metal with a share of the trapped electrons", "neighbours": "O at 2.18, 2.25, 2.25, 2.37 and 2.42 Å; nearest metal Ga at 2.65 Å", "from_the_defect_Å": 5.7, "in_the_perfect_film": "O at 2.01, 2.15, 2.16, 2.19, 2.35 and 2.37 Å; nearest metal In at 3.01 Å", "moved_from_there_Å": 0.4, "s_electrons_gained_in_r²SCAN": 0.1, "initial-state_shift_in_r²SCAN_eV": 0.38, "of_which_the_change_from_the_perfect_film_eV": 0.34, "shift_with_the_hole_eV": {"r²SCAN": -0.02, "LAK": -0.02, "HSE06": -0.07}}], "other_atoms_within_4_Å": {"columns": "the atom (and its neighbours), its distance from the defect in Å, its initial-state shift in r²SCAN, and the change in that from the perfect film, in eV", "rows": ["O 152 (InGa2) 1.50 -0.31 0.47", "Ga 46 (4 O) 2.32 0.17 0.39", "Ga 32 (5 O) 2.43 -0.28 0.12", "In 15 (5 O) 2.75 -0.06 -0.05", "In 16 (6 O) 2.77 0.39 0.24", "O 154 (InGa2, was In2Ga) 2.82 -0.02 0.42", "O 72 (InGa2) 2.84 0.61 0.26", "O 130 (InGaZn) 2.93 -0.19 -0.14", "O 141 (In2Ga) 2.94 0.40 0.10", "In 14 (5 O, was 6 O) 3.01 0.43 0.69", "O 84 (Ga3Zn, was InGa3) 3.01 -0.31 -0.20", "Ga 26 (5 O) 3.13 -0.09 0.02", "O 150 (Ga3) 3.46 0.23 0.25", "O 125 (InGa2) 3.55 -0.69 -0.08", "Zn 61 (4 O, was 5 O) 3.60 -0.35 -0.55", "O 132 (In2Zn2) 3.61 0.14 0.49", "O 167 (InGa2) 3.70 -0.26 -0.03", "O 117 (InGa2) 3.77 -0.09 0.17", "O 74 (In2GaZn) 3.82 0.22 0.31", "O 138 (In2Ga) 3.89 -0.28 0.19", "O 108 (InGa2Zn) 3.93 0.46 -0.09"]}, "initial-state_shifts_in_r²SCAN_of_the_cell's_101_O_other_than_a_hydroxyl's": {"mean_change_from_the_perfect_film_of_the_14_within_4_Å_eV": 0.15, "greatest_eV": {"here": 1.16, "at_the_same_sites_in_the_perfect_film": 1.09}, "number_over_+0.8_eV": {"here": 1, "at_the_same_sites_in_the_perfect_film": 1}}, "rough_addition_to_the_shifts_beside_the_defect_if_it_were_alone,_with_no_background_or_free_carriers,_as_a_point_charge_in_the_film's_calculated_static_permittivity_eV": -0.2, "mean_seconds_for_one_hole_on_16_vCPUs,_with_the_last_two_starting_from_r²SCAN's_orbitals": {"the start in PBEsol": 295, "r²SCAN": 405, "LAK": 594, "HSE06": 2936}, "run_times": ["r²SCAN ground state, with core levels and field gradients, in VASP, 2 runs (174 to 175 atoms): 623 to 1,016 s each on 16 vCPUs (AMD EPYC, Intel Xeon).", "single points with a core hole in r²SCAN, then LAK, then HSE06, in VASP, 3 runs (175 atoms): 3,450 to 4,937 s each on 16 vCPUs (AMD EPYC, Intel Xeon).", "LAK ground state, with core levels and field gradients, in VASP (175 atoms): 848 s on 16 vCPUs (AMD EPYC).", "HSE06 ground state, with core levels and field gradients, in VASP (175 atoms): 4,481 s on 16 vCPUs (AMD EPYC)."]}